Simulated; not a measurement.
{"material": "Ce(111) on Hf-ended SrHfO₃(101) (orthorhombic perovskite structure)", "family": "metal films on oxides and halides", "design": {"metal": "Ce(111)", "substrate": "SrHfO3(101):Hf"}, "method": "The DFT code. r²SCAN+rVV10 with PAW at 450 eV, with spin where the film is Fe, Co, Ni or Cr. A film of four planes (six for Ga, Sb and Bi) is strained to share a cell with the ceramic's slab, usually of up to 140 atoms. PET-MAD picks the best of 16 placings, and DFT relaxes the ceramic's upper half and the film's two nearest planes, with the rest of the film rigid. Barriers use the bulk's HSE06 band edges. Each material's crystal, surface energy and band edges were calculated once beforehand, and aren't among a design's timed runs.", "check_against_measurements": {"summary": "The work of adhesion was compared with published wetting, mostly read at second hand (Harding 1970, Ogino 1973, Li 1992, Gladkikh 2015, and others). Nearly all is of liquid drops, whose works were divided by 0.78, the median ratio of the liquids' measured tensions to the calculated surface energies. On 46 pairs, changes were 0.73 J/m² off, against 0.84 for predicting none, but changes of substrate alone were no better than predicting none, and Fe, Co and Ni on silica came out about 1 J/m² too low. So the least change is supported only for a change of metal. A single contact angle, fitted to all pairs, does better, at 0.60. Pairs that reacted in the laboratory were left out, though some are allowed here, such as Ti on MgO. The angle was not scored, and the height and the barrier are unchecked. Three pairs that were found later, on Y₂O₃ and BaTiO₃, were missed by 0.4 to 0.6 J/m², and leave those figures nearly as they are. Only 16 of the listed crystals were compared, so the rest are unchecked, as are films of Sb, Bi and compounds.", "properties": {"work of adhesion": {"bar": "missed, with an error in a change of 0.73 J/m² where at most 0.45 was allowed, and 73% of signs right where 80% were needed", "least_change_taken_as_resolved": "0.8 J/m²"}}, "failed": {"a work of adhesion's change between two substrates": "an error in a change of 0.68 J/m², against a bar of 0.45 and 0.60 for predicting no change"}}, "no_result": "A structure did not settle.", "run_times": ["search of a film's placings with PET-MAD (180 atoms): 394 s on 16 vCPUs (AMD EPYC).", "r²SCAN+rVV10 relaxation of a slab, 8 runs (60 to 180 atoms): 2,731 to 8,749 s each on 16 vCPUs (AMD EPYC, Intel Xeon).", "r²SCAN+rVV10 relaxation of a slab (120 atoms): 151 s on 16 vCPUs (AMD EPYC)."]}